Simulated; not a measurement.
{"formula": "K4CeDy3S8", "space_group": "R-3m", "property": "refractive index and optical absorption", "method": {"name": "r²SCAN+rVV10 by independent particles, moved to HSE06's gap, without excitons, local fields, phonons or spin–orbit coupling", "program": "our DFT code", "known_error": "We have no test on magnets or with 4f electrons held in the core, and in our tests on 54 other crystals with direct gaps over 1.2 eV, it missed the refractive index measured below the gap by 3% on average."}, "notes": ["Spin–orbit coupling, which is left out, splits a partly filled f shell, and may change the gap and this spectrum markedly.", "The onsets share the error of HSE06's gap. We have no test on such magnets, and in our tests on 44 magnetic insulators of 3d metals HSE06 missed the measured gap by 0.7 eV on average.", "The remaining notes are on the crystal's structure and ground state.", "Dy is calculated as trivalent, with its 4f electrons held in the core, so their moment and levels are left out. Its PAW file is pslibrary's, regenerated with an added f projector that was set by agreement with VASP.", "r²SCAN leaves the 4f electron of trivalent Ce at the Fermi level, which can make an insulator a metal. A partly filled 4f shell has several states in r²SCAN, and a calculation can end in one that is up to 0.1 eV per atom above the lowest.", "Beside the open 4f shell of trivalent Ce, Eu or Yb, the gap in r²SCAN+rVV10 usually opens at the 4f levels, and was 4 to 8 times too narrow in our tests on five oxides.", "r²SCAN+rVV10 can choose the wrong magnetic order, or give one to a crystal that really has none."], "caution": "Some of these results are doubtful; see the notes after them.", "values": {"refractive_index_at_long_wavelengths": 2.01, "electronic_permittivity": 4.04, "refractive_index_at_589_nm": 2.06, "refractive_index_at_589_nm_by_polarisation": {"across c": 2.09, "along c": 1.99}, "birefringence_at_long_wavelengths": 0.088, "birefringence_at_589_nm": 0.102, "abbe_number": 26, "onset_of_direct_absorption_at_1_per_μm_eV": 3.15, "onset_above_band_gap_eV": 0.34, "onset_of_direct_absorption_at_10_per_μm_eV": 5.48, "direct_absorption_at_589_nm_per_μm": 0, "efficiency_of_an_ideal_solar_cell_0.5_μm_thick_by_direct_absorption_percent": 2.9}, "structure": {"cell": {"a": 8.133, "c": 21.796}, "sites": [["K", "3a", 0, 0, 0], ["K", "9e", 0.5, 0, 0], ["Ce", "3b", 0, 0, 0.5], ["Dy", "9d", 0.5, 0, 0.5], ["S", "6c", 0, 0, 0.2344], ["S", "18h", 0.1621, 0.8379, 0.0979]], "relaxed_in": "r²SCAN+rVV10", "starting_structure": "a calculated one from the Alexandria database"}, "ground_state": {"method": "r²SCAN+rVV10", "program": "our DFT code", "energy_above_hull_meV_per_atom": 6, "magnetic_order_without_the_4f_moments_of_Dy": "ferromagnetic", "kind_of_order_is_decided_in_this_method": false}, "notes_on_the_results": {"notes": ["Every transition is moved up by 2.15 eV, which makes the least direct gap 2.81 eV, as in HSE06. That is also its band gap. The calculated cell is nearly 4 copies of a smaller one, whose bands it folds together, so the least direct gap here may be an indirect gap of that smaller cell.", "The transition across r²SCAN+rVV10's least direct gap, at Γ in this cell's folded zone, is weak: its Kane energy 2|p|²/m is 0.03 eV, as a mean over polarisations (0.05 across c and 0.00 along c). That is summed over the 2 transitions within about 0.03 eV of the lowest. The first transition at that point whose mean Kane energy is 1 eV or more lies 2.49 eV higher.", "Direct absorption that is under 1 per μm, but can still matter in a thick piece, begins at the least direct gap of 2.81 eV.", "Some polarisation reaches 1 per μm at 3.12 eV, but from 4.28 to 5.28 eV none does, and only at 5.32 eV do they all. By axis, it is first reached at 3.12 eV across c and 5.32 eV along c. In between, the strongest absorption falls back to 0.20 per μm, at 4.82 eV.", "Up to 10 eV, the mean ε₂, smoothed by 0.1 eV, has peaks of 6.2 at 6.2 eV and 7.6 at 9.1 eV.", "Sunlight (AM1.5G) offers 3.0 mA/cm² above the band gap of 2.81 eV, of which a film 500 nm thick on a mirror, with no reflection at its front, absorbs 1.3. With only the radiative loss of a perfect absorber with that gap, a film's efficiency would be 2.9%. That is as uncertain as the absorption near the edge.", "The shift exceeds the gap that it corrects, so the strength of the absorption near the edge is uncertain. Where that absorption is strong, the index is uncertain too, even at long wavelengths. In a magnet one shift for all transitions is crude, and those within an ion's own shell, which colour many such crystals, are missing. The 4f electrons of Dy are held in the core, so every transition from or to them is missing, and the real crystal can absorb light below these onsets. r²SCAN+rVV10 misplaces the f levels of Ce, so the transitions from or to them are unreliable.", "A weaker band lies below the main absorption, and the onset at 1 per μm may be either's.", "The remaining notes are on the crystal's structure and ground state.", "The magnetic order is undecided, since the lowest states are too close to rank with confidence."]}, "run_times": {"this_property": ["Our DFT code, HSE06 single point with band energies (16 atoms, 16 k-points, bands at 4 k-points, spin-polarised): 2.0 min on 16 vCPUs (AMD EPYC).", "Our DFT code, r²SCAN+rVV10 single point with independent-particle optics, 2 runs (16 atoms, 128 k-points, spin-polarised): 2.4 min (1 k-point for the optics, 52 empty bands) and 3.9 min (103 empty bands, k·p interpolation between the k-points) on 16 vCPUs.", "Together these used 2.2 vCPU-hours."]}}